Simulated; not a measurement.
{"formula": "Nb2Mn3Pd", "space_group": "Ama2", "property": "electric field gradients and quadrupole couplings", "method": {"name": "r²SCAN", "program": "our DFT code", "known_error": "In our tests on 74 crystals, none a known magnet or with a U, 83 quadrupole couplings lay typically 10% from the measured ones, but small ones can be far off, and in four salts with nearly degenerate d orbitals Fe's Mössbauer splittings were mostly 1.6 to 3 times too large."}, "notes": ["The gradients are for atoms at rest. Vzz is the tensor's principal value of largest size. A coupling is the size of eQVzz/h, for the isotope's tabulated quadrupole moment Q (Stone, IAEA, INDC(NDS)-0833, 2021). A site's number counts its element's sites in the structure's order.", "The gradient at Pd is what is left of large parts that cancel. In our repeats of gradients over 0.3 × 10²¹ V/m² that passed our other checks, our DFT code's and VASP's sizes differed by over a quarter at 3 of 36 sites of Pd and 12 of 55 of Pt.", "The gradients are those of the magnetic state, whose order, uneven filling of the orbitals or slight distortion can give a site a gradient or an asymmetry that the structure's symmetry forbids. Where it makes a site's atoms differ, the largest is given. An NQR line leaves out the hyperfine field of that order, which would split it.", "The remaining notes are on the crystal's structure and ground state.", "r²SCAN can give a metal moments that are too large, or that the real one lacks, and can choose the wrong order.", "r²SCAN's large moments on Mn made several metals' volumes over 5% too large in our tests."], "caution": "Some of these results are doubtful; see the notes after them.", "structure": {"cell": {"a": 8.233, "b": 8.86, "c": 5.03}, "sites": [["Nb", "8c", 0.0655, 0.1694, 0], ["Mn", "4b", 0.25, 0.1719, 0.4991], ["Mn", "4b", 0.25, 0.4147, 0.2933], ["Mn", "4b", 0.25, 0.4146, 0.7696], ["Pd", "4a", 0, 0, 0.52]], "relaxed_in": "r²SCAN", "starting_structure": "a calculated one from the Alexandria database"}, "values": {"sites": {"Nb": {"Vzz_1e21_V_per_m2": -1.99, "asymmetry": 0.49, "Vzz_axis": "towards a neighbouring Nb", "isotope": "93Nb", "quadrupole_coupling_size_MHz": 15.4, "highest_NQR_line_MHz": 2.51}, "Mn1": {"Vzz_1e21_V_per_m2": 1.41, "asymmetry": 0.76, "isotope": "55Mn", "quadrupole_coupling_size_MHz": 11.2, "highest_NQR_line_MHz": 3.09}, "Mn2": {"Vzz_1e21_V_per_m2": -0.96, "asymmetry": 0.49, "isotope": "55Mn", "quadrupole_coupling_size_MHz": 7.67, "highest_NQR_line_MHz": 2.21}, "Mn3": {"Vzz_1e21_V_per_m2": 2.04, "asymmetry": 0.36, "isotope": "55Mn", "quadrupole_coupling_size_MHz": 16.3, "highest_NQR_line_MHz": 4.77}, "Pd": {"Vzz_1e21_V_per_m2": 2.61, "asymmetry": 0.01, "isotope": "105Pd", "quadrupole_coupling_size_MHz": 41.6, "highest_NQR_line_MHz": 12.5}}}, "ground_state": {"method": "r²SCAN", "program": "our DFT code", "energy_above_hull_meV_per_atom": 99, "magnetic_order": "antiferromagnetic"}, "notes_on_the_results": {"notes": ["By Löwdin's projections, Nb's d orbitals hold 4.45 electrons, and dxy + dx²−y² − (dxz + dyz)/2 − dz² is −0.02, with z along the axis of Vzz. These counts move charge from anions to cations, so they compare only between sites with like neighbours, and to about 0.03 electron. A positive imbalance makes Vzz more positive, but uneven p orbitals, which aren't counted, often outweigh it.", "At Mn1, Mn2, Mn3 and Pd, a coarser mesh of k-points may change the gradient by up to a quarter, or by 0.04 × 10²¹ V/m² where it is small.", "The remaining notes are on the crystal's structure and ground state.", "The crystal's relaxation began in space group P6_3/mmc with 12 atoms in the primitive cell, and didn't keep that symmetry.", "Against the structure on which the magnetic orders were first compared, the lowest one's relaxation strains the crystal by up to 2.2% and shifts atoms by up to 0.12 Å."]}, "run_times": {"this_property": ["Our DFT code, r²SCAN single point with electric field gradients, 2 runs (24 atoms, spin-polarised): 2.7 min (224 k-points) and 7.9 min (540 k-points) on 16 vCPUs (Intel Xeon).", "Our DFT code, r²SCAN single point (24 atoms, 300 k-points, spin-polarised): 2.6 min on 16 vCPUs (AMD EPYC).", "Together these used 3.5 vCPU-hours."]}}